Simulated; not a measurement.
{"formula": "BaLaBS4", "space_group": "P2_1/m", "property": "band gap", "method": {"name": "HSE06, without phonons or spin–orbit coupling, but for the values that name the coupling", "program": "dft", "known_error": "In our tests on 150 semiconductors to which it gave 1 to 4 eV, HSE06 missed the measured gap by 0.3 eV on average, and was up to about 1 eV too narrow in ionic ones."}, "notes": ["HSE06's band edges were sought on its k-mesh, at points where the ground state's bands lie at or near their edges, and where its own levels pointed to a narrower gap. So a place that symmetry doesn't fix is usually taken from those bands, and is only rough.", "Coordinates of k are in the reciprocal axes of the conventional cell."], "structure": {"cell": {"a": 6.136, "b": 6.484, "c": 8.634, "beta": 108.96}, "sites": [["Ba", "2e", 0.2011, 0.25, 0.4206], ["La", "2e", 0.281, 0.25, 0.9552], ["B", "2e", 0.6961, 0.25, 0.7986], ["S", "2e", 0.8564, 0.25, 0.0383], ["S", "2e", 0.8943, 0.25, 0.6622], ["S", "4f", 0.4991, 0.509, 0.2482]], "relaxed_in": "r²SCAN", "starting_structure": "a calculated one from the Alexandria database"}, "values": {"band_gap_eV": 3.1, "gap_type": "indirect", "valence_top_at": "Γ", "conduction_bottom_at": "near k = (0.33, 0, 0.02)", "least_direct_gap_eV": 3.25, "least_direct_gap_at": "near k = (0.26, 0, −0.01)", "band_gap_with_spin_orbit_eV": 3.09}, "ground_state": {"method": "r²SCAN", "program": "dft", "energy_above_hull_meV_per_atom": 0, "band_gap_eV": 2.59, "magnetic_order": "none"}, "notes_on_the_results": {"notes": ["The gap with spin–orbit coupling is HSE06's, less the 0.01 eV that the coupling takes from the gap in r²SCAN on this structure."]}, "run_times": {"this_property": ["HSE06 single point with band energies (14 atoms, 30 k-points, bands at 6 k-points): 25 s on 16 vCPUs (AMD EPYC).", "r²SCAN+SOC single point with band energies (14 atoms, 30 k-points, with a search for the band edges over many further k-points): 18 s on 16 vCPUs (AMD EPYC).", "Together these used 11 vCPU-minutes.", "Of these, the runs added for a study of the band edges with spin–orbit coupling (methods run: r²SCAN+SOC) used 4.8 vCPU-minutes.", "A calculation may also rest on runs that weren't added for it."]}}